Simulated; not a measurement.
{"formula": "LaHfSn3", "space_group": "P6_3/mmc", "property": "Bader charges", "method": {"name": "r²SCAN, with Bader's analysis of the density", "program": "our DFT code", "known_error": "In our tests on over 100 crystals, our DFT code's and VASP's mean charges of an element differed by 0.01 e in the median, and by about 0.3 e at most, in perchlorates, where our DFT code's match a calculation with all the electrons."}, "notes": ["A Bader charge is not an oxidation state: in a salt it's usually smaller, and in an alloy it also counts how the atoms share the space.", "Our own script averages the atoms' charges, and gives any maximum of the density on a bond between two like atoms of a non-metal or metalloid to those atoms.", "Electrons between the atoms, as in an electride, count as an atom's unless the density has a maximum there.", "The values leave out spin–orbit coupling."], "values": {"mean_charges_e": {"La": 1.52, "Hf": 1.13, "Sn": -0.88}, "mean_basin_volumes_Å3": {"La": 25.1, "Hf": 17.0, "Sn": 31.4}}, "structure": {"cell": {"a": 7.035, "c": 6.356}, "sites": [["La", "2c", "1/3", "2/3", 0.25], ["Hf", "2a", 0, 0, 0], ["Sn", "6h", 0.8037, 0.6074, 0.25]], "relaxed_in": "r²SCAN", "starting_structure": "a calculated one from the Alexandria database"}, "ground_state": {"method": "r²SCAN", "program": "our DFT code", "energy_above_hull_meV_per_atom": 33, "magnetic_order": "none"}, "run_times": {"this_property": ["Our DFT code, r²SCAN single point with Bader charges (10 atoms, 392 k-points): 24 s on 4 vCPUs (AMD EPYC)."]}}